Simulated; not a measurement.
{"formula": "Ca2Al3Ge", "space_group": "R-3m", "property": "relaxed structure and formation energy", "method": {"name": "r²SCAN", "program": "dft", "known_error": "On alloys and other crystals with few anions or none in our tests, it missed measured formation enthalpies by 0.05 eV per atom and volumes by 1.5% on average. Its competing phases and elements may have used any of our builds. Put on one zero, their energies agreed within 0.13 meV per atom in nine of ten, but about one magnetic run in fifty ended in another state."}, "notes": ["A learned potential took the relaxation's first steps, and DFT finished it. No distortion of lower symmetry was looked for, except any that an order of spins or orbitals brings, so the crystal may be unstable against one.", "The hull is built from a list of measured and predicted phases of these elements, in the same method. Most of those were relaxed by a learned potential and then loosely by DFT, which in a few left the potential's cell as it was.", "The states at the Fermi level are averaged over about 0.1 eV.", "The formation energy is relative to fcc Ca, fcc Al and diamond Ge.", "Our list of phases has no other structure of this formula, so none was compared."], "structure": {"cell": {"a": 5.512, "c": 14.13}, "sites": [["Ca", "6c", 0, 0, 0.3761], ["Al", "9d", 0.5, 0, 0.5], ["Ge", "3a", 0, 0, 0]], "relaxed_in": "r²SCAN", "before_relaxation": {"source": "a calculated one from the Alexandria database", "space_group": "R-3m", "cell": {"a": 5.506, "c": 14.471}, "sites": [["Ca", "6c", 0, 0, 0.3765], ["Al", "9d", 0.5, 0, 0.5], ["Ge", "3a", 0, 0, 0]]}}, "values": {"formation_energy_eV_per_atom": -0.41, "energy_above_hull_meV_per_atom": 53, "cohesive_energy_eV_per_atom": 3.55, "band_gap_eV": 0.0, "states_at_fermi_level_per_eV_per_atom": 0.38, "unenhanced_sommerfeld_coefficient_mJ_per_K2_per_mol_of_atoms": 0.91, "density_g_per_cm3": 3.13, "volume_Å3_per_atom": 20.66, "magnetic_order": "none", "dimensions_of_bonding": 3, "is_polar": false, "nearest_neighbours_Å": {"Al–Al": 2.76, "Al–Ge": 2.84, "Ca–Ge": 3.24}, "neighbours": {"Ca": "3 Ge at 3.24 Å, 9 Al (6 at 3.27 and 3 at 3.36 Å) and 4 Ca (3 at 3.40 and 1 at 3.50 Å)", "Al": "4 Al at 2.76 Å, 2 Ge at 2.84 Å and 6 Ca (4 at 3.27 and 2 at 3.36 Å) [icosahedron]", "Ge": "6 Al at 2.84 Å and 6 Ca at 3.24 Å [icosahedron]"}, "lowest_mixture_of_other_formulas": [{"formula": "CaAl2", "space_group": "Fd-3m", "share_of_atoms": 0.562, "formation_energy_eV_per_atom": -0.363, "structure_is_from": "the Materials Project"}, {"formula": "Ca3Al2Ge3", "space_group": "Pnma", "share_of_atoms": 0.333, "formation_energy_eV_per_atom": -0.628, "structure_is_from": "the Materials Project"}, {"formula": "CaAl2Ge2", "space_group": "P-3m1", "share_of_atoms": 0.104, "formation_energy_eV_per_atom": -0.481, "structure_is_from": "the Materials Project"}], "energy_above_that_mixture_meV_per_atom": 53}, "notes_on_the_results": {"notes": ["The relaxed crystal is itself among the listed phases, one from Alexandria.", "No lower state came from starting with parallel or opposed spins."]}, "run_times": {"relaxation_and_ground_state": ["The learned potential PET-MAD, first guess at the structure, which DFT may not use (6 atoms): 14 s on 4 vCPUs (AMD EPYC).", "r²SCAN single point, 11 runs: from 4 s (6 atoms, 320 k-points, light settings) to 15 s (6 atoms, 320 k-points, spin-polarised, light settings) on 4 vCPUs, summing to 94 s.", "r²SCAN relaxation (6 atoms, 7×7×7 k-mesh, 5 steps): 7 s on 4 vCPUs (AMD EPYC 9R45).", "r²SCAN single point with band energies (6 atoms, 7×7×7 k-mesh, bands at 189 k-points): 8 s on 4 vCPUs (AMD EPYC 9R45).", "Together these used 8.2 vCPU-minutes."]}}